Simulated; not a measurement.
{"formula": "SrMnAs2", "space_group": "P4/nmm", "property": "optical response and colour of a metal", "method": {"name": "r²SCAN", "program": "dft", "known_error": "In our tests on 21 metals, its reflectance near 633 nm missed the measured one by 4 percentage points in the median, but by 19 to 28 in copper, TiN and AuAl₂, and in an earlier test by 38 in VN."}, "notes": ["The spectrum is that of independent particles, without local fields or spin–orbit coupling. The free electrons' damping isn't calculated, but taken as 0.1 eV. The transitions between bands are smeared by 0.1 eV, and their lifetimes, which would smooth peaks and dips, are left out.", "A reflectance is a flat surface's at normal incidence, and the colour is that of its mirror reflection in daylight. They and ε are means over polarisations. The film is free-standing and has that mean ε, and the sunlight is AM1.5G. The sphere is far smaller than the wavelength, and a value for a range is a mean over photon energy. The dip is the lowest clear local minimum from 390 to 750 nm, and its place is only rough.", "These are the figures of the magnetic order that is given, and can change much with that order. The plasma energy and colour can be far off if the moments are false.", "The lowest plasmon is taken as the first energy at which ε₁ rises through zero with an ε₂ under 2, or under 5 if that zero is sharp. The strongest peak of energy loss can lie far higher. Over 8 eV ε₁ often grazes zero, so the plasmon can be many eV wide, and another zero could have counted. Its energy hasn't been tested against measurement.", "The remaining notes are on the crystal's structure and ground state.", "r²SCAN can give a metal moments that are too large, or that the real one lacks, and can choose the wrong order."], "caution": "The crystal's structure or ground state is in some doubt; see the notes after the results.", "values": {"unscreened_plasma_energy_of_free_electrons_eV": 3.41, "least_unscreened_plasma_energy_over_polarisations_eV": 0.13, "polarisation_of_plasmon_and_onset": "across c", "lowest_plasmon_eV": 14.5, "interband_onset_eV": null, "reflectance_percent": {"450 nm": 33, "550 nm": 33, "633 nm": 33, "650 nm": 34}, "permittivity_at_633_nm": {"ε1": 4.3, "ε2": 5.2}, "dip_in_reflectance": {"wavelength_nm": 490, "reflectance_percent": 30}, "interband_ε2": {"0.5 eV": 27, "0.75 eV": 11, "1 eV": 4.8, "1.25 eV": 4.3, "1.5 eV": 3.9, "2 eV": 5.4, "3 eV": 7.7, "5 eV": 8.0}, "colour_CIELAB": {"L*": 63, "a*": 0, "b*": 0, "C*": 0}, "sunlight_absorbed_by_an_opaque_piece_percent": 51, "daylight_through_a_10_nm_film_percent": 52, "width_of_hyperbolic_range_eV": 1.4, "absorption_of_a_small_sphere_in_water_um2_per_um3": {"400 to 700 nm": 20, "700 to 1350 nm": 9.1}, "mean_interband_ε2_from_800_to_2500_nm": 8.7}, "structure": {"origin_choice": 2, "cell": {"a": 4.062, "c": 11.234}, "sites": [["Sr", "2c", 0.25, 0.25, 0.2795], ["Mn", "2a", 0.75, 0.25, 0], ["As", "2b", 0.75, 0.25, 0.5], ["As", "2c", 0.25, 0.25, 0.8637]], "relaxed_in": "r²SCAN", "starting_structure": "a calculated one from the Alexandria database"}, "ground_state": {"method": "r²SCAN", "program": "dft", "energy_above_hull_meV_per_atom": 35, "magnetic_order": "antiferromagnetic"}, "notes_on_the_results": {"notes": ["The free electrons' plasma energy is 3.41 eV (4.2 across c and 0.1 along c). The plasmon is given for light polarised across c, where the crystal conducts best. That polarisation's ε₁ first rises through zero at 1.98 eV, but with an ε₂ of 5.2 that is too damped to count as a plasmon. The lowest zero that is sharp, or has little loss, is the plasmon at 14.50 eV.", "Up to 8 eV, the mean ε₂ of the transitions between bands has local peaks of 10 at 3.3 eV, 9.2 at 4.8 eV and 8.0 at 6.1 eV. For light polarised across c, the ε₂ of the transitions between bands is already over 1 at 0.3 eV, the lowest energy that is looked at, so no onset is given. A clear window, in which it stays under 1 just above the plasmon, is looked for only where the plasmon lies under 5 eV.", "At 633 nm, by axis, ε is −0.20 + 5.2i across c and 13 + 5.2i along c. Depending on the polarisation, it reflects 32% across c and 34% along c, a contrast of 2 points.", "Between 0.5 and 5 eV, a small sphere of it in water absorbs with its most prominent peak at 1.76 eV, where its cross-section for each volume is 31 μm² per μm³ and ε is −3.2 + 4.2i for the polarisation that absorbs most. By 5 eV that cross-section has risen further, to 56. The sphere's plasmon needs ε₁ near −3.5 and a small ε₂.", "From 0.31 eV to 1.71 eV the crystal is hyperbolic: ε₁ is negative for one polarisation and positive for another, and in both larger in size than ε₂. The loss matters least at 1.04 eV, where ε is −28 + 7.3i across c and 10 + 1.5i along c. Its lower end is set by the negative ε₁, and just beyond it ε is −335 + 361i across c. Its upper end is set by the negative ε₁, and just beyond it ε is −4.2 + 4.2i across c.", "The remaining notes are on the crystal's structure and ground state.", "The crystal lies 35 meV per atom above another structure of this formula, one from our own calculations in space group Imm2."]}, "run_times": {"this_property": ["r²SCAN single point with independent-particle optics (8 atoms, 432 k-points, 129 bands, k·p interpolation between the k-points, spin-polarised): 4.8 min on 4 vCPUs (AMD EPYC)."]}}